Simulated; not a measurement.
{"formula": "Ag2CuZnF6", "space_group": "P2_1/c", "property": "band gap", "method": {"name": "HSE06, without phonons or spin–orbit coupling", "program": "dft", "known_error": "In our tests on 44 magnetic insulators of 3d metals, HSE06 missed the measured gap, mostly an edge of absorption, by 0.7 eV on average, and was usually too wide."}, "notes": ["Whether the gap is direct is judged in the zone of the magnetic cell, which is twice as large as the crystal's primitive cell and folds its bands.", "Excitations within a partly filled d shell can absorb light far below this gap.", "The remaining notes are on the crystal's structure and ground state.", "r²SCAN can choose the wrong magnetic order, or give one to a crystal that really has none."], "structure": {"cell": {"a": 5.436, "b": 5.457, "c": 9.955, "beta": 122.6}, "sites": [["Ag", "4e", 0.241, 0.0339, 0.7496], ["Cu", "2a", 0, 0, 0], ["Zn", "2d", 0.5, 0, 0.5], ["F", "4e", 0.1559, 0.2097, 0.4646], ["F", "4e", 0.253, 0.6934, 0.4631], ["F", "4e", 0.3381, 0.0153, 0.2692]], "relaxed_in": "r²SCAN", "starting_structure": "a calculated one from the Alexandria database"}, "values": {"band_gap_eV": 3.69, "gap_type": "direct", "least_direct_gap_eV": 3.69, "sizes_of_the_largest_moments_within_atomic_spheres_μB": {"Cu": 0.83}}, "ground_state": {"method": "r²SCAN", "program": "dft", "energy_above_hull_meV_per_atom": 8, "band_gap_eV": 1.35, "magnetic_order": "antiferromagnetic"}, "run_times": {"this_property": ["HSE06 single point with band energies (40 atoms, 18 k-points, bands at 6 k-points, spin-polarised): 2.0 min on 32 vCPUs (AMD EPYC)."]}}